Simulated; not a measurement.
{"formula": "Ba2MgB6O12", "space_group": "R-3", "property": "vacancy", "of": {"defect": "Ba vacancy", "charge": 0}, "method": {"name": "r²SCAN supercell, relaxed in a fixed cell", "program": "dft", "known_error": "In 25 pure metals the vacancy's energy was 0.3 eV from the measured one on average and up to 1.1 eV off, and five vacancies other than O's in compounds with a gap were 0.2 to 1.1 eV too low; no alloy or metallic compound was checked, and of magnetic compounds only two oxides, whose O vacancies were 0.3 and 0.9 eV too high."}, "notes": ["It is in a supercell of 126 atoms that repeats every 11.8 Å.", "In the compound the chemical potential of Ba is at most its element's, and wherever it is lower, the vacancy costs less by as much.", "Only the neutral defect was calculated, though in a crystal with a gap a charged one may cost less.", "The remaining notes are on the crystal's structure and ground state.", "The gap in r²SCAN is typically 20 to 30% too narrow, by our tests."], "caution": "Some of these results are doubtful; see the notes after them.", "structure": {"cell": {"a": 7.079, "c": 16.611}, "sites": [["Ba", "6c", 0, 0, 0.2114], ["Mg", "3a", 0, 0, 0], ["B", "18f", 0.0563, 0.2245, 0.5885], ["O", "18f", 0.005, 0.7674, 0.0794], ["O", "18f", 0.0534, 0.2153, 0.4113]], "relaxed_in": "r²SCAN", "starting_structure": "a measured one from the Crystallography Open Database"}, "values": {"formation_energy_with_its_atom_put_in_its_element_eV": 11.65, "the_same_with_no_atom_moved_eV": 12.15, "element_as": "bcc Ba (space group Im-3m)", "change_of_net_moment_muB": 2.0}, "ground_state": {"method": "r²SCAN", "program": "dft", "energy_above_hull_meV_per_atom": 0, "magnetic_order": "none"}, "notes_on_the_results": {"notes": ["Relaxing moves the nearest atoms: 9 O by 0.03 to 0.21 Å outwards; 3 B by 0.03 Å outwards.", "The crystal's gap in r²SCAN is 6.10 eV, and the vacancy leaves 2.0 empty states about 0.1 eV above the valence band.", "Many real oxides, nitrides and halides trap a hole on one or two anions beside a cation's vacancy, and a functional without exact exchange tends to spread it. So such a vacancy's empty levels may lie much deeper in the gap, and nothing here shows that it is a shallow acceptor.", "A learned potential (PET-OMat) gave DFT its first guess, and found no other low minimum by pushing the atoms around this vacancy. Four further starting structures for DFT had a new bond between two of the vacancy's anions. Those gave no clearly lower form."]}, "run_times": {"this_property": ["The learned potential PET-OMat, relaxations of a supercell with a vacancy (125 atoms, 1 defect position): 2.9 min on 16 vCPUs (AMD EPYC).", "r²SCAN relaxation in a fixed cell, 11 runs (8 k-points): from 47 s (126 atoms, 5 steps) to 4.3 min (125 atoms, spin-polarised, 7 steps) on 16 vCPUs (AMD EPYC), summing to 24 min.", "r²SCAN single point, 22 runs (125 atoms, spin-polarised): from 73 s (8 k-points) to 2.9 min (18 k-points) on 16 vCPUs (AMD EPYC), summing to 39 min.", "r²SCAN single point, 2 runs (21 atoms): 13 s (48 k-points) and 18 s (108 k-points) on 4 vCPUs (AMD EPYC).", "Together these used 18 vCPU-hours.", "Its runs, timed or not, include those on the perfect crystal, but not any shared ones behind its element's energy."]}}